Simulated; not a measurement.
{"formula": "Ca5Zn3", "space_group": "I4/mcm", "property": "plasma frequency and Fermi velocity", "method": {"name": "r²SCAN", "program": "The DFT code and BoltzTraP2 26.3.1", "known_error": "In our tests on 28 metals, its plasma frequencies missed the measured ones by 13% in the median and were mostly too high, most of all in the magnets Fe and FeSn, at 1.7 and 2.6 times the measured."}, "notes": ["BoltzTraP2 interpolated the bands from 728 irreducible k-points. The sums over the Fermi surface are at 300 K, without spin–orbit coupling. The plasma frequency is Drude's, unscreened. All electrons are taken to have one mean free path λ, which isn't calculated. Correlations that make electrons heavier are left out.", "These are the figures of the magnetic order that is given, and can change much with that order."], "caution": "The crystal's structure or ground state is in some doubt; see the notes after the results.", "structure": {"cell": {"a": 7.784, "c": 15.521}, "sites": [["Ca", "4c", 0, 0, 0], ["Ca", "16l", 0.1735, 0.6735, 0.1471], ["Zn", "4a", 0, 0, 0.25], ["Zn", "8h", 0.3868, 0.8868, 0]], "relaxed_in": "r²SCAN", "starting_structure": "a calculated one from the Materials Project"}, "values": {"plasma_frequency_eV": 2.86, "rms_fermi_velocity_1e5_m_per_s": 3.1, "resistivity_times_mean_free_path_1e-16_ohm_m2": 20.7, "lowest_plasma_frequency_eV": 2.66, "highest_plasma_frequency_eV": 2.96, "resistivity_times_mean_free_path_along_best_axis_1e-16_ohm_m2": 19.2, "resistivity_times_mean_free_path_along_worst_axis_1e-16_ohm_m2": 24.3, "spin_polarisation_of_current_percent": -22}, "ground_state": {"method": "r²SCAN", "program": "dft", "energy_above_hull_meV_per_atom": 0, "magnetic_order": "ferromagnetic"}, "notes_on_the_results": {"notes": ["The plasma frequency is 2.96 eV in the ab plane and 2.66 along c, with a root mean square of 2.86.", "The resistivity times λ is 19.2 × 10⁻¹⁶ Ω m² in the ab plane and 24.3 along c, with a harmonic mean of 20.7.", "The mean plasma frequency is 1.79 eV for the majority spin and 2.23 eV for the minority spin, which add in squares. In these sums the two spins have 0.51 and 0.44 states per eV and atom, with root-mean-square velocities of 2.65 and 3.55 × 10⁵ m/s. With one relaxation time, the current's spin polarisation is 22%, in favour of the minority spin.", "The remaining notes are on the crystal's structure and ground state.", "DFT often gives a metal weak moments that the real one lacks, so this one's may not be real."]}, "run_times": {"this_property": ["r²SCAN single point with band energies, 9 runs (16 atoms, 200 k-points, spin-polarised): from 34 s (bands at 20 k-points) to 2.4 min (bands at 728 k-points) on 16 vCPUs (AMD EPYC), summing to 13 min.", "BoltzTraP2, band interpolation and Boltzmann transport, 5 runs (16 atoms, 20 bands): from 4 s (20 irreducible k-points) to 14 s (728 irreducible k-points) on 4 vCPUs (AMD EPYC), summing to 33 s.", "Together these used 3.5 vCPU-hours."]}}